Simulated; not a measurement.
{"formula": "NaCdAs", "space_group": "Pnma", "property": "a calculation that gave no result", "of": {"calculation": "the study of a defect in DD-RSH-CAM", "settings": {"put": "vacancy", "on": "As"}}, "method": {"name": "the study of a defect in DD-RSH-CAM, for the crystal as relaxed in r²SCAN", "program": "dft"}, "caution": "The crystal's structure or ground state is in some doubt; see the notes after the results.", "structure": {"cell": {"a": 7.549, "b": 4.461, "c": 8.071}, "sites": [["Na", "4c", 0.018, 0.25, 0.1741], ["Cd", "4c", 0.1507, 0.25, 0.5749], ["As", "4c", 0.2782, 0.25, 0.8912]], "relaxed_in": "r²SCAN", "starting_structure": "a measured one from the Crystallography Open Database"}, "ground_state": {"method": "r²SCAN", "program": "dft", "energy_above_hull_meV_per_atom": 0, "magnetic_order": "none"}, "notes_on_the_results": {"notes": ["In r²SCAN the crystal has almost no gap, so it has no permittivity from which to take a share of exact exchange.", "The remaining notes are on the crystal's structure and ground state.", "Learned potentials relaxed some other structures of this formula and put them higher, and DFT didn't calculate them, so one may still be lower.", "In r²SCAN, a gap as narrow as this crystal's is often half the real one, or less."]}}